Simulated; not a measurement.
{"film": "amorphous In–Ga–Zn oxide (In:Ga:Zn = 3:1:1)", "defect": "one added H", "method": "Plane-wave PAW DFT in VASP 6.6.1, with the potentials In_d, Ga_d_GW, Zn, O and H, at 450 eV, in a periodic amorphous cell of about 72 metal atoms, made self-consistent at the one k-point (¼, ¼, ¼). Each run begins with a rough one in PBEsol, which in a charged cell gives a BRMIX warning, as it starts from neutral atoms. Every run is a single point at a structure that r²SCAN relaxed in our DFT code, in a cell that a learned potential had quenched. A defect's structure is a minimum from a search about one site. It needn't be the lowest there, nor its charge the stable one. The cell has one defect for about 100 O, and a uniform background cancels any charge. Its O are matched to the perfect film's by the least movement, which also names any vacant site, and a distance from the defect is from the nearest of that site and its H. r²SCAN and LAK are meta-GGAs, and HSE06 is a screened hybrid. A shift is a core electron's binding energy, as XPS sees it, less its element's mean in the perfect cell. An initial-state shift has no hole, and is that of the depth of r²SCAN's 1s level, for the metals too. A shift with the hole comes from the cost in total energy of taking an electron from one atom's O 1s, In 3d, Ga 2p or Zn 2p shell and out of the cell, while the valence electrons relax, without spin, and the atoms and the other core electrons are held. That cost less the 1s level's depth is set against its mean over eight O, or two atoms of that metal, drawn at random from the perfect cell, and the difference is added to the initial-state shift. A defect's cell is aligned with the perfect one on the levels of the half of the atoms that lie furthest from the defect. The atoms described are any hydroxyl's O, the nearest metal to any H on metal and, where electrons are trapped, the nearby metal or pair of metals whose spheres gain most s electrons in r²SCAN. Beside an H, those must also match the metals that hold the electrons in our DFT code. If that leaves no O or no metal, the most changed one is added, which is that within 4 Å whose 1s level the defect moves most, up or down. In, Ga and Zn count as bonded to O within 2.65, 2.35 and 2.5 Å, and to H within 2.45, 2.2 and 2.25, and H to O within 1.3.", "film's_making": "The film is modelled by 8 cubic, periodic and stoichiometric cells of 168 atoms, with no surface and no hydrogen of their own. A learned potential cooled each from a melt, at 10 K/ps from 1,900 to 700 K, at no pressure. r²SCAN relaxed the cells to zero pressure, though a cube keeps a shear stress of about 1 GPa, and aged them: it put a vacancy (neutral, and +2) or a proton at each O, or a hydride beside each metal atom, relaxed, undid that and relaxed again, and kept any form that was over 0.04 eV lower with no O–O or metal–metal bond. A wider search can still find lower ones. A sputtered or ALD film isn't made so, and its structure may differ.", "known_errors": "An initial-state shift can have the wrong sign beside a defect: in our first 450 or so defects, r²SCAN's hole added 0.4 to 1.0 eV at a hydroxyl, and took 0.3 to 1.0 eV from a metal with trapped electrons, 0.2 ± 0.1 from a hydride's metal and 0.1 ± 0.2 from an O beside a vacancy. Beside a charged defect that was alone, with no free carriers, the shifts would be roughly 0.2 eV higher for each positive charge and lower for each negative one, which can be 100% of them, and that isn't added. The few drawn atoms leave the zero of the shifts with a hole unsure by about 0.04 eV, or 8% of a shift of 0.5 eV. In five defects' cells, a cutoff of 600 eV or four k-points moved r²SCAN's shifts by at most 0.01 eV, or 2% of their mean size. Between gases, such shifts were within about 5% of those of PySCF with all electrons, though each metal had only two or three gases. No larger cell was tried, and no second code has repeated a film.", "lab_check": "Against hydroxyls' measured O 1s shifts in eight crystalline hydroxides and oxyhydroxides, r²SCAN's were 14% (0.16 eV) off on average, mostly too small, which passes our bar of 25%. LAK's and HSE06's were 12% off. In amorphous InGaZnO₄, ZnGa₂O₄ and ZnAl₂O₄, seven separations of O 1s from a metal's line, less the same in that metal's own oxide, were 92% (0.23 eV) off in r²SCAN, which misses that bar, though the sources themselves scatter by 0.1 to 0.3 eV. The shifts of metal–metal bonds in GaSe and InSe had the right sign and were 33% too small, but are too few for a test. No shift at a vacancy or a hydride was checked.", "series": "XPS shifts: added H atoms in amorphous In–Ga–Zn oxide (In:Ga:Zn = 3:1:1)", "cell": {"name": "cell 1, site 112", "atoms_with_no_defect": "In42 Ga14 Zn14 O98", "side_Å": 13.01, "film's_density_g/cm³": 6.27}, "charge": "−1", "hydrogen_is": "H on metal", "atoms_within_4_Å_of_the_defect_or_described_below,_by_their_numbers_in_this_cell,_xyz_in_Å": "H 168: 0.00 0.00 0.00; In 12: 0.11 0.19 1.81; In 30: 0.17 -0.65 -2.06; Ga 52: 1.59 2.00 -0.36; O 112: 1.87 1.28 1.31; O 78: -1.53 -1.92 -1.03; O 105: -2.50 0.60 0.84; O 82: 1.68 -1.79 -1.25; In 24: -1.90 1.91 -0.63; O 130: -0.09 2.76 -0.21; O 163: -1.54 0.61 -2.26; O 101: 1.88 1.00 -1.92; O 153: -1.13 -1.54 2.25; In 7: -2.98 -1.43 0.61; O 151: 1.47 -1.46 2.91; O 99: -0.58 1.41 3.33; In 9: 3.37 -0.58 -1.73; Ga 48: 0.23 -2.84 2.57; O 152: 3.76 -0.98 0.23", "about_this_form": ["This form came from a search for H on metal, which usually isn't the lowest at this charge: in r²SCAN a hydroxyl beside a metal–metal bond is often lower.", "The film doesn't go back once this defect is undone, so its changes include a lasting rearrangement."], "atoms": [{"line": "O 1s of atom 130", "is": "the most changed O within 4 Å", "neighbours_(and_how_many_O_each_metal_has)": "Ga at 1.85 Å (4 O), Ga at 2.02 Å (5 O), In at 2.04 Å (4 O)", "from_the_defect_Å": 2.77, "in_the_perfect_film": "Ga at 1.89 Å (4 O), In at 2.10 Å (5 O), In at 2.18 Å (5 O), In at 2.44 Å (7 O)", "moved_from_there_Å": 1.78, "initial-state_shift_in_r²SCAN_eV": -0.34, "of_which_the_change_from_the_perfect_film_eV": -0.77, "shift_with_the_hole_eV": {"r²SCAN": -0.14, "LAK": -0.13, "HSE06": -0.15}}, {"line": "In 3d of atom 12", "is": "the nearest metal to an H on metal", "neighbours": "O at 2.07, 2.13, 2.17 and 2.40 Å; H at 1.82 Å; nearest metal Ga at 3.13 Å", "from_the_defect_Å": 1.82, "in_the_perfect_film": "O at 2.06, 2.13, 2.13, 2.18 and 2.38 Å; nearest metal Ga at 3.08 Å", "moved_from_there_Å": 0.07, "initial-state_shift_in_r²SCAN_eV": 0.36, "of_which_the_change_from_the_perfect_film_eV": -0.1, "shift_with_the_hole_eV": {"r²SCAN": 0.13, "LAK": 0.13, "HSE06": 0.14}}], "other_atoms_within_4_Å": {"columns": "the atom (and its neighbours), its distance from the defect in Å, its initial-state shift in r²SCAN, and the change in that from the perfect film, in eV", "rows": ["In 30 (6 O and 1 H, was 7 O) 2.17 0.36 0.01", "Ga 52 (4 O) 2.58 0.08 -0.24", "O 112 (In2Ga) 2.62 -0.29 -0.14", "O 78 (In4) 2.66 0.20 0.01", "O 105 (In3) 2.71 0.00 0.27", "O 82 (In3) 2.75 -0.57 -0.04", "In 24 (4 O, was 5 O) 2.77 -0.05 -0.22", "O 163 (In4) 2.80 0.46 0.21", "O 101 (In3Ga) 2.86 0.71 0.16", "O 153 (In3Ga) 2.95 0.07 -0.05", "In 7 (6 O) 3.36 0.41 0.11", "O 151 (In3Ga) 3.57 0.84 -0.03", "O 99 (In3) 3.66 -0.01 0.01", "In 9 (5 O) 3.83 -0.13 0.05", "Ga 48 (4 O) 3.84 0.36 0.03", "O 152 (In3Zn) 3.89 -0.54 -0.12"]}, "initial-state_shifts_in_r²SCAN_of_the_cell's_98_O": {"mean_change_from_the_perfect_film_of_the_11_within_4_Å_eV": -0.04, "greatest_eV": {"here": 0.85, "at_the_same_sites_in_the_perfect_film": 0.86}, "number_over_+0.8_eV": {"here": 2, "at_the_same_sites_in_the_perfect_film": 3}}, "rough_addition_to_the_shifts_beside_the_defect_if_it_were_alone,_with_no_background_or_free_carriers,_as_a_point_charge_in_the_film's_calculated_static_permittivity_eV": -0.18, "mean_seconds_for_one_hole_on_16_vCPUs,_with_the_last_two_starting_from_r²SCAN's_orbitals": {"the start in PBEsol": 291, "r²SCAN": 463, "LAK": 576, "HSE06": 4028}, "run_times": ["r²SCAN ground state, with core levels and field gradients, in VASP, 2 runs (168 to 169 atoms): 529 to 689 s each on 16 vCPUs (AMD EPYC, Intel Xeon).", "single points with a core hole in r²SCAN, then LAK, then HSE06, in VASP, 2 runs (169 atoms): 5,218 to 5,501 s each on 16 vCPUs (AMD EPYC).", "LAK ground state, with core levels and field gradients, in VASP (169 atoms): 629 s on 16 vCPUs (Intel Xeon).", "HSE06 ground state, with core levels and field gradients, in VASP (169 atoms): 4,194 s on 16 vCPUs (AMD EPYC)."]}